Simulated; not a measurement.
{"material": "amorphous Ga₂Zr₂O₇ on Si", "family": "amorphous insulators on silicon, germanium and other cubic channels", "design": {"channel": "Si", "host": "Ga", "guest": "Zr", "share": 0.5, "nitrogen": 0}, "what": "one periodic stack of amorphous Ga₂Zr₂O₇ and Si(001), with two interfaces", "formula": "Ga22Zr22O93Si88", "method": "A stack is periodic, with two abrupt interfaces on Si(001), and has no native oxide, interlayer, hydrogen or fixed charge. The insulator has just enough extra anions to take the electrons of the faces' cut bonds. The insulator was melted and quenched between the faces by the learned potential PET-MAD, with every mass set to 25 u, under restraints that keep the channel whole, its back bonds free of anions, the anions apart and the film unpolarised. Then r²SCAN relaxed it for up to about eight steps at one k-point, with the channel's inner planes held, and lined up the two sides by the potentials at their atoms. The insulator's edges are medians over 6 cells of the glass alone, which PET-MAD quenched and r²SCAN relaxed. They are from PBE0 with 1/ε∞ of exact exchange, in one snapshot of PET-MAD's zero-point and 300 K vibrations. The channel's edges are HSE06's at r²SCAN's lattice, with the valence edge raised as spin–orbit coupling raises r²SCAN's. The code is our DFT code, but for the channel's lattice and spin–orbit shift and the glass's ε∞, which are VASP's.", "check_against_measurements": {"summary": "This method failed its check, against internal photoemission from one group on 12 channels and photoemission from seven groups on silicon. Between channels, a change in the insulator's conduction edge over the channel's valence edge was 0.68 eV off (root mean square), where 0.5 was allowed and predicting no change gives 0.70. A change of insulator was 0.69 eV off for electrons, against 0.64, and 0.87 for holes, against 0.92. Without silica, both were about twice as far off as predicting no change. Against internal photoemission, the conduction edges of insulators other than silica lay 0.5 eV too low on silicon, on average, and 0.5 eV too high on germanium. Barriers for holes were 0.7 eV too high on average, and Al₂O₃'s and HfO₂'s on silicon 0.9 to 2.3 eV too high. Nine of the alloy channels weren't compared, SiGe among them. The channel's gap, which the barrier for electrons subtracts, is unchecked, as are the density, the permittivity and the bonds.", "properties": {}}, "caveats": ["The potential feels no long-range field, and it sets where the ions near the interface end up, and so the interface's dipole. Melting eight pairs again in r²SCAN moved their mean barriers by up to 0.7 eV, and the standard errors leave that out.", "A stack has a gap if r²SCAN gives it over 0.3 eV at its one k-point. The others are averaged in, and the mean is unsound if they are the majority.", "By our own rule, a cell is partly crystallised if its cations' strongest Bragg peak is over half a perfect crystal's. Glassy ones have 0.15 to 0.4 of it, and some lie between.", "The hybrid's gaps of these glasses can miss those of real films by about 2 eV either way. Silica's is 9.9 eV against a measured 8.9 (Afanas'ev and Stesmans, 2000)."], "against_photoemission": "This very pair wasn't compared. In the check's ZrO₂ on Si, the insulator's conduction edge over the channel's valence edge is 0.57 eV below the median of 3 series of measurements (whose values span 1.0 eV), and the barrier for holes is 0.30 eV above the median of 3 series of measurements (whose values span 0.6 eV). This design may miss by another amount.", "this_stack": {"electron_barrier_ev": 0.643, "hole_barrier_ev": 3.888, "r2scan_gap_at_one_k_point_ev": 0.93}, "mean_of_all_stacks": {"electron_barrier_ev": 0.515, "hole_barrier_ev": 4.017, "percent_with_a_gap": 90.0}, "partly_crystallised": false, "strongest_bragg_peak_of_the_cations": 0.216, "mean_atom_of_the_channel_faces": {"bonds_to_insulator_anions": 2.0, "bonds_to_insulator_cations": 0.0, "bonds_along_the_face": 0.0, "share_with_under_four_bonds": 0.0}, "largest_force_left_ev_angstrom": 0.125, "quench_ps": 13.8, "structure_from_learned_potential": {"lattice_angstrom": [[10.88, 0.0, 0.0], [0.0, 10.88, 0.0], [0.0, 0.0, 31.241]], "sites_fractional": [["Si", 0.0187, 0.0214, 0.4384], ["Si", 0.2289, 0.2299, 0.4406], ["Si", 0.0242, 0.5156, 0.4336], ["Si", 0.2279, 0.7218, 0.4338], ["Si", 0.5325, 0.0219, 0.4416], ["Si", 0.7303, 0.2434, 0.4429], ["Si", 0.5269, 0.5207, 0.4306], ["Si", 0.7393, 0.7201, 0.4316], ["Si", 0.1321, 0.3717, 0.3923], ["Si", 0.3793, 0.1238, 0.3981], ["Si", 0.1221, 0.8741, 0.3941], ["Si", 0.3747, 0.6231, 0.3906], ["Si", 0.6318, 0.3733, 0.3909], ["Si", 0.8755, 0.1335, 0.3968], ["Si", 0.6306, 0.877, 0.3947], ["Si", 0.8818, 0.6187, 0.389], ["Si", 0.9994, 0.2515, 0.3497], ["Si", 0.2531, 0.9998, 0.3512], ["Si", 0.0005, 0.7533, 0.348], ["Si", 0.2519, 0.4973, 0.3477], ["Si", 0.4984, 0.2487, 0.3501], ["Si", 0.7539, 0.0044, 0.3507], ["Si", 0.5011, 0.7546, 0.3494], ["Si", 0.7529, 0.4974, 0.3469], ["Si", 0.125, 0.125, 0.3047], ["Si", 0.375, 0.375, 0.3047], ["Si", 0.125, 0.625, 0.3047], ["Si", 0.375, 0.875, 0.3047], ["Si", 0.625, 0.125, 0.3047], ["Si", 0.875, 0.375, 0.3047], ["Si", 0.625, 0.625, 0.3047], ["Si", 0.875, 0.875, 0.3047], ["Si", 0.0, 0.0, 0.2612], ["Si", 0.25, 0.25, 0.2612], ["Si", 0.0, 0.5, 0.2612], ["Si", 0.25, 0.75, 0.2612], ["Si", 0.5, 0.0, 0.2612], ["Si", 0.75, 0.25, 0.2612], ["Si", 0.5, 0.5, 0.2612], ["Si", 0.75, 0.75, 0.2612], ["Si", 0.125, 0.375, 0.2177], ["Si", 0.375, 0.125, 0.2177], ["Si", 0.125, 0.875, 0.2177], ["Si", 0.375, 0.625, 0.2177], ["Si", 0.625, 0.375, 0.2177], ["Si", 0.875, 0.125, 0.2177], ["Si", 0.625, 0.875, 0.2177], ["Si", 0.875, 0.625, 0.2177], ["Si", 0.0, 0.25, 0.1741], ["Si", 0.25, 0.0, 0.1741], ["Si", 0.0, 0.75, 0.1741], ["Si", 0.25, 0.5, 0.1741], ["Si", 0.5, 0.25, 0.1741], ["Si", 0.75, 0.0, 0.1741], ["Si", 0.5, 0.75, 0.1741], ["Si", 0.75, 0.5, 0.1741], ["Si", 0.125, 0.125, 0.1306], ["Si", 0.375, 0.375, 0.1306], ["Si", 0.125, 0.625, 0.1306], ["Si", 0.375, 0.875, 0.1306], ["Si", 0.625, 0.125, 0.1306], ["Si", 0.875, 0.375, 0.1306], ["Si", 0.625, 0.625, 0.1306], ["Si", 0.875, 0.875, 0.1306], ["Si", 0.0013, 0.9974, 0.0862], ["Si", 0.2559, 0.25, 0.0856], ["Si", 0.9946, 0.504, 0.0878], ["Si", 0.2524, 0.7491, 0.0852], ["Si", 0.4949, 0.0046, 0.0854], ["Si", 0.7514, 0.2497, 0.0873], ["Si", 0.4966, 0.4969, 0.0857], ["Si", 0.7488, 0.7531, 0.0866], ["Si", 0.1209, 0.3771, 0.0473], ["Si", 0.3825, 0.1327, 0.0365], ["Si", 0.1328, 0.8797, 0.0411], ["Si", 0.3694, 0.6159, 0.0398], ["Si", 0.6297, 0.375, 0.0432], ["Si", 0.8707, 0.1209, 0.0437], ["Si", 0.6164, 0.8739, 0.0439], ["Si", 0.8762, 0.6313, 0.0424], ["Si", 0.0148, 0.2361, 0.005], ["Si", 0.2291, 0.0314, 0.9951], ["Si", 0.0222, 0.7367, 0.9994], ["Si", 0.2128, 0.512, 0.9978], ["Si", 0.544, 0.233, 0.9933], ["Si", 0.731, 0.0074, 0.0009], ["Si", 0.5138, 0.7281, 0.9998], ["Si", 0.7289, 0.525, 0.0012], ["Zr", 0.1908, 0.868, 0.6004], ["O", 0.7618, 0.7734, 0.687], ["Ga", 0.3727, 0.0482, 0.8347], ["O", 0.7175, 0.2569, 0.788], ["Zr", 0.7504, 0.7375, 0.817], ["O", 0.801, 0.7053, 0.5892], ["O", 0.4585, 0.3651, 0.6536], ["O", 0.9592, 0.4464, 0.4727], ["O", 0.714, 0.5356, 0.5389], ["Zr", 0.4729, 0.277, 0.7942], ["O", 0.5561, 0.9611, 0.8996], ["O", 0.3846, 0.6026, 0.7874], ["O", 0.2199, 0.1121, 0.8529], ["O", 0.7168, 0.464, 0.6703], ["O", 0.2742, 0.8853, 0.7173], ["O", 0.0077, 0.9002, 0.5795], ["O", 0.552, 0.4274, 0.8215], ["O", 0.6366, 0.1262, 0.4521], ["O", 0.8852, 0.4451, 0.7346], ["O", 0.3231, 0.8965, 0.5584], ["O", 0.2952, 0.7772, 0.4751], ["Ga", 0.9139, 0.1942, 0.8803], ["Zr", 0.8457, 0.0917, 0.7777], ["Ga", 0.5159, 0.5921, 0.7489], ["O", 0.878, 0.3803, 0.5957], ["Ga", 0.4901, 0.7661, 0.6002], ["O", 0.503, 0.1593, 0.8484], ["Zr", 0.7102, 0.7246, 0.5317], ["O", 0.9929, 0.0122, 0.7475], ["O", 0.2202, 0.441, 0.9509], ["O", 0.7602, 0.462, 0.956], ["O", 0.8303, 0.8057, 0.8669], ["O", 0.6369, 0.7173, 0.7558], ["O", 0.5471, 0.2465, 0.7302], ["O", 0.0983, 0.459, 0.7783], ["O", 0.5417, 0.2818, 0.9428], ["O", 0.9766, 0.7939, 0.9552], ["O", 0.1035, 0.3643, 0.6793], ["O", 0.9532, 0.1701, 0.8222], ["O", 0.7869, 0.9451, 0.9591], ["O", 0.3637, 0.3987, 0.7439], ["O", 0.3946, 0.0869, 0.7771], ["O", 0.7596, 0.0235, 0.7138], ["O", 0.522, 0.7497, 0.5392], ["O", 0.3208, 0.1506, 0.691], ["Zr", 0.1861, 0.7535, 0.8443], ["Ga", 0.2519, 0.5204, 0.7594], ["O", 0.1256, 0.6191, 0.4493], ["O", 0.5906, 0.8992, 0.6059], ["Ga", 0.4038, 0.2926, 0.7024], ["O", 0.9719, 0.3048, 0.9609], ["O", 0.7138, 0.2148, 0.6587], ["Ga", 0.0854, 0.3781, 0.9274], ["O", 0.5591, 0.6148, 0.6154], ["Zr", 0.254, 0.3557, 0.5463], ["Zr", 0.598, 0.0491, 0.5541], ["Zr", 0.7496, 0.5239, 0.6099], ["O", 0.8019, 0.7467, 0.478], ["Ga", 0.8472, 0.2228, 0.6172], ["O", 0.5354, 0.9448, 0.7039], ["O", 0.1184, 0.6253, 0.9883], ["Zr", 0.6178, 0.1256, 0.9004], ["O", 0.0927, 0.8721, 0.8818], ["Ga", 0.3196, 0.7396, 0.6906], ["O", 0.1273, 0.1214, 0.4488], ["O", 0.8831, 0.2167, 0.7279], ["O", 0.0909, 0.4333, 0.5471], ["O", 0.2627, 0.2839, 0.4873], ["Ga", 0.923, 0.0236, 0.6883], ["Ga", 0.5732, 0.2715, 0.6258], ["Zr", 0.1677, 0.1845, 0.649], ["Zr", 0.9041, 0.0124, 0.5428], ["O", 0.5327, 0.5343, 0.9011], ["O", 0.4442, 0.6238, 0.6956], ["Ga", 0.3858, 0.0156, 0.7232], ["O", 0.9616, 0.9773, 0.4838], ["O", 0.9696, 0.1887, 0.5393], ["Zr", 0.6527, 0.0102, 0.6539], ["Ga", 0.9721, 0.5628, 0.803], ["O", 0.1221, 0.1369, 0.9928], ["Ga", 0.4338, 0.5303, 0.6414], ["O", 0.7502, 0.9175, 0.788], ["O", 0.1279, 0.2295, 0.7584], ["O", 0.787, 0.0772, 0.8836], ["O", 0.1966, 0.6212, 0.7102], ["O", 0.6225, 0.631, 0.4462], ["O", 0.6361, 0.1141, 0.9795], ["Ga", 0.7225, 0.3902, 0.8266], ["Zr", 0.7895, 0.6039, 0.7167], ["O", 0.7622, 0.1216, 0.578], ["Zr", 0.1442, 0.2623, 0.8184], ["O", 0.9763, 0.1519, 0.6489], ["O", 0.0377, 0.3264, 0.8756], ["Ga", 0.1012, 0.8802, 0.7382], ["O", 0.7532, 0.3066, 0.4901], ["O", 0.3408, 0.6652, 0.8703], ["O", 0.6498, 0.4879, 0.7458], ["O", 0.8279, 0.96, 0.6382], ["O", 0.8128, 0.5315, 0.8271], ["O", 0.2302, 0.2438, 0.5964], ["Zr", 0.4741, 0.7956, 0.8915], ["Ga", 0.4675, 0.5638, 0.8471], ["Zr", 0.9292, 0.3614, 0.5288], ["O", 0.4132, 0.4349, 0.5557], ["O", 0.0713, 0.6166, 0.8457], ["O", 0.1436, 0.7996, 0.7855], ["O", 0.4931, 0.4471, 0.4734], ["O", 0.348, 0.8954, 0.8556], ["O", 0.1888, 0.0081, 0.6373], ["Ga", 0.6385, 0.4209, 0.9186], ["O", 0.3462, 0.7773, 0.6331], ["Ga", 0.1633, 0.0185, 0.8986], ["O", 0.6401, 0.3788, 0.5903], ["Zr", 0.574, 0.3883, 0.5273], ["O", 0.8858, 0.68, 0.769], ["Ga", 0.6834, 0.8717, 0.7325], ["Zr", 0.7247, 0.3242, 0.7195], ["Zr", 0.9069, 0.9091, 0.9114], ["O", 0.4984, 0.9719, 0.4909], ["O", 0.2626, 0.0012, 0.9456], ["O", 0.7268, 0.3125, 0.8807], ["O", 0.3144, 0.3254, 0.8214], ["Zr", 0.1131, 0.5475, 0.6565], ["O", 0.5308, 0.1139, 0.6161], ["O", 0.7367, 0.9254, 0.534], ["O", 0.4614, 0.776, 0.9548], ["Zr", 0.9126, 0.7867, 0.6364], ["O", 0.6247, 0.6298, 0.9918], ["O", 0.096, 0.7155, 0.6247], ["O", 0.5805, 0.7116, 0.8441], ["Ga", 0.0184, 0.3346, 0.7315], ["O", 0.5396, 0.2073, 0.5339], ["O", 0.0071, 0.0784, 0.9115], ["O", 0.2697, 0.5212, 0.629], ["O", 0.0135, 0.8683, 0.6865], ["Ga", 0.4008, 0.8427, 0.5109], ["O", 0.9124, 0.6001, 0.6592]]}, "structure_after_r2scan": {"lattice_angstrom": [[10.88, 0.0, 0.0], [0.0, 10.88, 0.0], [0.0, 0.0, 31.241]], "sites_fractional": [["Si", 0.0153, 0.0276, 0.4392], ["Si", 0.2259, 0.2338, 0.4402], ["Si", 0.021, 0.516, 0.4322], ["Si", 0.2233, 0.7222, 0.4335], ["Si", 0.5299, 0.0214, 0.4403], ["Si", 0.7259, 0.2432, 0.4418], ["Si", 0.5275, 0.5239, 0.4301], ["Si", 0.7395, 0.7229, 0.4303], ["Si", 0.1302, 0.3727, 0.3921], ["Si", 0.3768, 0.1257, 0.3985], ["Si", 0.1181, 0.8765, 0.3954], ["Si", 0.3733, 0.6253, 0.3912], ["Si", 0.6293, 0.3747, 0.3908], ["Si", 0.8737, 0.1361, 0.3969], ["Si", 0.6293, 0.8779, 0.3942], ["Si", 0.8801, 0.6199, 0.3883], ["Si", 0.9991, 0.2516, 0.3493], ["Si", 0.2512, 0.9998, 0.3514], ["Si", 0.0008, 0.7541, 0.3478], ["Si", 0.2521, 0.4979, 0.3478], ["Si", 0.4975, 0.2485, 0.3498], ["Si", 0.7538, 0.0052, 0.3504], ["Si", 0.5008, 0.7538, 0.3491], ["Si", 0.752, 0.497, 0.3466], ["Si", 0.125, 0.125, 0.3047], ["Si", 0.375, 0.375, 0.3047], ["Si", 0.125, 0.625, 0.3047], ["Si", 0.375, 0.875, 0.3047], ["Si", 0.625, 0.125, 0.3047], ["Si", 0.875, 0.375, 0.3047], ["Si", 0.625, 0.625, 0.3047], ["Si", 0.875, 0.875, 0.3047], ["Si", 0.0, 0.0, 0.2612], ["Si", 0.25, 0.25, 0.2612], ["Si", 0.0, 0.5, 0.2612], ["Si", 0.25, 0.75, 0.2612], ["Si", 0.5, 0.0, 0.2612], ["Si", 0.75, 0.25, 0.2612], ["Si", 0.5, 0.5, 0.2612], ["Si", 0.75, 0.75, 0.2612], ["Si", 0.125, 0.375, 0.2177], ["Si", 0.375, 0.125, 0.2177], ["Si", 0.125, 0.875, 0.2177], ["Si", 0.375, 0.625, 0.2177], ["Si", 0.625, 0.375, 0.2177], ["Si", 0.875, 0.125, 0.2177], ["Si", 0.625, 0.875, 0.2177], ["Si", 0.875, 0.625, 0.2177], ["Si", 0.0, 0.25, 0.1741], ["Si", 0.25, 0.0, 0.1741], ["Si", 0.0, 0.75, 0.1741], ["Si", 0.25, 0.5, 0.1741], ["Si", 0.5, 0.25, 0.1741], ["Si", 0.75, 0.0, 0.1741], ["Si", 0.5, 0.75, 0.1741], ["Si", 0.75, 0.5, 0.1741], ["Si", 0.125, 0.125, 0.1306], ["Si", 0.375, 0.375, 0.1306], ["Si", 0.125, 0.625, 0.1306], ["Si", 0.375, 0.875, 0.1306], ["Si", 0.625, 0.125, 0.1306], ["Si", 0.875, 0.375, 0.1306], ["Si", 0.625, 0.625, 0.1306], ["Si", 0.875, 0.875, 0.1306], ["Si", 0.0009, 0.9972, 0.086], ["Si", 0.2555, 0.2492, 0.0858], ["Si", 0.995, 0.5031, 0.0878], ["Si", 0.2515, 0.7491, 0.085], ["Si", 0.4962, 0.0032, 0.0858], ["Si", 0.7511, 0.2497, 0.0872], ["Si", 0.496, 0.497, 0.0858], ["Si", 0.7496, 0.7514, 0.0865], ["Si", 0.12, 0.3749, 0.0471], ["Si", 0.381, 0.1294, 0.037], ["Si", 0.1299, 0.8779, 0.0404], ["Si", 0.3688, 0.6158, 0.0395], ["Si", 0.6277, 0.3741, 0.0432], ["Si", 0.8698, 0.1205, 0.0433], ["Si", 0.6169, 0.8726, 0.0439], ["Si", 0.8745, 0.6274, 0.0419], ["Si", 0.0151, 0.2332, 0.0047], ["Si", 0.2283, 0.0289, 0.9955], ["Si", 0.0206, 0.7319, 0.9997], ["Si", 0.2124, 0.5102, 0.9985], ["Si", 0.5396, 0.2304, 0.9949], ["Si", 0.7292, 0.0076, 0.0011], ["Si", 0.5139, 0.7279, 0.0002], ["Si", 0.7255, 0.5228, 0.0007], ["Zr", 0.186, 0.8606, 0.5989], ["O", 0.7581, 0.7759, 0.6881], ["Ga", 0.3698, 0.0494, 0.8341], ["O", 0.7111, 0.2601, 0.7873], ["Zr", 0.742, 0.7425, 0.8171], ["O", 0.7935, 0.7097, 0.591], ["O", 0.4525, 0.3694, 0.6519], ["O", 0.9527, 0.448, 0.4717], ["O", 0.7524, 0.5292, 0.5384], ["Zr", 0.4639, 0.2793, 0.7934], ["O", 0.5546, 0.9651, 0.8959], ["O", 0.3724, 0.6041, 0.786], ["O", 0.2151, 0.1098, 0.8523], ["O", 0.7041, 0.4689, 0.6704], ["O", 0.2671, 0.8875, 0.7178], ["O", 0.004, 0.9011, 0.5785], ["O", 0.5395, 0.4344, 0.819], ["O", 0.6336, 0.1252, 0.452], ["O", 0.8766, 0.4445, 0.7332], ["O", 0.3432, 0.862, 0.5609], ["O", 0.2853, 0.7773, 0.4765], ["Ga", 0.9239, 0.1858, 0.8822], ["Zr", 0.8366, 0.0943, 0.7782], ["Ga", 0.5072, 0.5919, 0.7487], ["O", 0.8747, 0.3948, 0.6017], ["Ga", 0.4726, 0.7728, 0.5965], ["O", 0.4956, 0.1625, 0.8471], ["Zr", 0.7183, 0.7235, 0.5301], ["O", 0.9826, 0.0126, 0.7486], ["O", 0.2231, 0.4381, 0.9513], ["O", 0.752, 0.4586, 0.9549], ["O", 0.8261, 0.8114, 0.8655], ["O", 0.6279, 0.7189, 0.7551], ["O", 0.5398, 0.2493, 0.7291], ["O", 0.0886, 0.4595, 0.777], ["O", 0.5299, 0.281, 0.9443], ["O", 0.9724, 0.7846, 0.9546], ["O", 0.0977, 0.3636, 0.679], ["O", 0.9481, 0.1663, 0.8229], ["O", 0.7868, 0.9444, 0.9594], ["O", 0.3544, 0.3973, 0.7428], ["O", 0.3877, 0.088, 0.7761], ["O", 0.7504, 0.0267, 0.7127], ["O", 0.5346, 0.7401, 0.5344], ["O", 0.3132, 0.1525, 0.6898], ["Zr", 0.181, 0.7504, 0.8433], ["Ga", 0.2425, 0.5183, 0.7583], ["O", 0.1221, 0.6186, 0.4492], ["O", 0.5768, 0.9036, 0.6055], ["Ga", 0.3981, 0.2949, 0.7004], ["O", 0.9706, 0.3004, 0.9599], ["O", 0.7106, 0.2201, 0.6569], ["Ga", 0.0878, 0.3749, 0.9285], ["O", 0.544, 0.6205, 0.6122], ["Zr", 0.2369, 0.3661, 0.5457], ["Zr", 0.5858, 0.044, 0.5542], ["Zr", 0.7457, 0.5288, 0.6117], ["O", 0.8065, 0.7519, 0.4762], ["Ga", 0.8544, 0.2252, 0.6104], ["O", 0.5287, 0.9506, 0.7024], ["O", 0.1171, 0.6215, 0.9871], ["Zr", 0.6133, 0.1337, 0.9008], ["O", 0.0907, 0.8659, 0.8816], ["Ga", 0.3101, 0.7391, 0.6921], ["O", 0.1261, 0.1246, 0.4501], ["O", 0.8762, 0.216, 0.7275], ["O", 0.0727, 0.4449, 0.5473], ["O", 0.2537, 0.2925, 0.4875], ["Ga", 0.9139, 0.03, 0.6886], ["Ga", 0.5713, 0.2772, 0.6246], ["Zr", 0.1624, 0.1824, 0.6469], ["Zr", 0.8939, 0.0157, 0.545], ["O", 0.5204, 0.5374, 0.9017], ["O", 0.4352, 0.6226, 0.6953], ["Ga", 0.3789, 0.0179, 0.7221], ["O", 0.9575, 0.9953, 0.4864], ["O", 0.9345, 0.2045, 0.5528], ["Zr", 0.6474, 0.0185, 0.652], ["Ga", 0.9634, 0.5624, 0.803], ["O", 0.1246, 0.1378, 0.9908], ["Ga", 0.4227, 0.535, 0.6398], ["O", 0.7387, 0.9209, 0.7869], ["O", 0.1191, 0.2291, 0.7584], ["O", 0.785, 0.089, 0.8865], ["O", 0.1871, 0.618, 0.7089], ["O", 0.6252, 0.6324, 0.4465], ["O", 0.6333, 0.1136, 0.979], ["Ga", 0.7092, 0.3927, 0.8266], ["Zr", 0.7807, 0.6057, 0.7179], ["O", 0.7404, 0.1142, 0.5808], ["Zr", 0.1384, 0.2575, 0.8186], ["O", 0.9727, 0.1516, 0.6482], ["O", 0.0394, 0.3212, 0.8765], ["Ga", 0.0929, 0.8841, 0.7384], ["O", 0.7456, 0.3066, 0.4897], ["O", 0.3356, 0.6692, 0.8695], ["O", 0.6428, 0.4896, 0.7456], ["O", 0.8218, 0.9613, 0.6377], ["O", 0.8047, 0.5307, 0.8266], ["O", 0.2144, 0.2478, 0.5938], ["Zr", 0.4697, 0.8013, 0.8924], ["Ga", 0.46, 0.5668, 0.8478], ["Zr", 0.9023, 0.3907, 0.5294], ["O", 0.4029, 0.4325, 0.5546], ["O", 0.0656, 0.6139, 0.8449], ["O", 0.1367, 0.799, 0.7845], ["O", 0.4925, 0.4523, 0.4735], ["O", 0.3397, 0.8994, 0.8566], ["O", 0.1905, 0.0085, 0.6315], ["Ga", 0.6221, 0.4223, 0.9204], ["O", 0.3332, 0.7747, 0.6352], ["Ga", 0.1688, 0.0089, 0.8984], ["O", 0.6359, 0.384, 0.5876], ["Zr", 0.5612, 0.3783, 0.5263], ["O", 0.8782, 0.6811, 0.7696], ["Ga", 0.673, 0.875, 0.7314], ["Zr", 0.7176, 0.3247, 0.7181], ["Zr", 0.9064, 0.9032, 0.9128], ["O", 0.4941, 0.9691, 0.49], ["O", 0.2646, 0.9951, 0.946], ["O", 0.6955, 0.3165, 0.8797], ["O", 0.3058, 0.3268, 0.8203], ["Zr", 0.1025, 0.5443, 0.6553], ["O", 0.5196, 0.1211, 0.6157], ["O", 0.7327, 0.9226, 0.5347], ["O", 0.462, 0.7805, 0.9552], ["Zr", 0.9059, 0.7896, 0.6377], ["O", 0.6241, 0.6301, 0.99], ["O", 0.0867, 0.7169, 0.625], ["O", 0.5741, 0.7137, 0.8443], ["Ga", 0.0116, 0.3349, 0.731], ["O", 0.526, 0.2028, 0.5321], ["O", 0.0114, 0.0678, 0.912], ["O", 0.2585, 0.5202, 0.6266], ["O", 0.0106, 0.8784, 0.6855], ["Ga", 0.4095, 0.8285, 0.5074], ["O", 0.9044, 0.6038, 0.6605]]}, "definitions": "The barrier for holes is the channel's valence edge less the insulator's, and that for electrons is the insulator's conduction edge less the channel's. By our own rule, the glass's valence edge passes over one filled level for every 20 anions, which in oxides usually puts it 0.2 to 0.7 eV under the highest, and with nitrogen can put it further. Its conduction edge passes over up to as many empty levels that are spread over fewer than ten atoms.", "run_times": ["r²SCAN and HSE06 on the channel's crystal in our DFT code (8 atoms): 26 s on 16 vCPUs (Intel Xeon).", "melt, quench and vibrations of the glass with PET-MAD, 6 runs (110 atoms): 1,661 to 1,994 s each on 4 vCPUs (AMD EPYC).", "r²SCAN relaxation of the glass in our DFT code, 6 runs (110 atoms): 145 to 671 s each on 16 vCPUs (AMD EPYC, Intel Xeon).", "levels of the glass in our DFT code, once with HSE06 and twice with dielectric-dependent PBE0, 6 runs (110 atoms): 253 to 833 s each on 16 vCPUs (AMD EPYC, Intel Xeon).", "melt and quench of the insulator on the channel with PET-MAD, 10 runs (225 atoms): 524 to 4,263 s each on 16 vCPUs (AMD EPYC, Intel Xeon).", "r²SCAN relaxation of the stack in our DFT code, 10 runs (225 atoms): 113 to 406 s each on 16 vCPUs (AMD EPYC, Intel Xeon)."]}